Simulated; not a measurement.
{"formula": "TlMnTeO6", "space_group": "P312", "property": "plasma frequency and Fermi velocity", "method": {"name": "r²SCAN", "program": "The DFT code and BoltzTraP2 26.3.1", "known_error": "In our tests on 28 metals, its plasma frequencies missed the measured ones by 13% in the median and were mostly too high, most of all in the magnets Fe and FeSn, at 1.7 and 2.6 times the measured."}, "notes": ["BoltzTraP2 interpolated the bands from 530 irreducible k-points. The sums over the Fermi surface are at 300 K, without spin–orbit coupling. The plasma frequency is Drude's, unscreened. All electrons are taken to have one mean free path λ, which isn't calculated. Correlations that make electrons heavier are left out.", "These are the figures of the magnetic order that is given, and can change much with that order.", "The remaining notes are on the crystal's structure and ground state.", "Without a U, r²SCAN can turn an insulating oxide or halide with moments into a metal.", "r²SCAN can give a metal moments that are too large, or that the real one lacks, and can choose the wrong order."], "structure": {"cell": {"a": 5.099, "c": 5.194}, "sites": [["Tl", "1a", 0, 0, 0], ["Mn", "1d", "1/3", "2/3", 0.5], ["Te", "1f", "2/3", "1/3", 0.5], ["O", "6l", 0.0055, 0.3824, 0.705]], "relaxed_in": "r²SCAN", "starting_structure": "a calculated one from the Alexandria database"}, "values": {"plasma_frequency_eV": 1.76, "rms_fermi_velocity_1e5_m_per_s": 2.58, "resistivity_times_mean_free_path_1e-16_ohm_m2": 47.3, "lowest_plasma_frequency_eV": 1.54, "highest_plasma_frequency_eV": 2.13, "resistivity_times_mean_free_path_along_best_axis_1e-16_ohm_m2": 33.2, "resistivity_times_mean_free_path_along_worst_axis_1e-16_ohm_m2": 60.1, "spin_polarisation_of_current_percent": -2}, "ground_state": {"method": "r²SCAN", "program": "dft", "energy_above_hull_meV_per_atom": 34, "magnetic_order": "ferromagnetic"}, "notes_on_the_results": {"notes": ["The plasma frequency is 1.54 eV in the ab plane and 2.13 along c, with a root mean square of 1.76.", "The resistivity times λ is 60.1 × 10⁻¹⁶ Ω m² in the ab plane and 33.2 along c, with a harmonic mean of 47.3.", "The mean plasma frequency is 1.23 eV for the majority spin and 1.25 eV for the minority spin, which add in squares. In these sums the two spins have 0.13 and 0.10 states per eV and atom, with root-mean-square velocities of 2.40 and 2.81 × 10⁵ m/s. With one relaxation time, the current's spin polarisation is 2%, in favour of the minority spin.", "The remaining notes are on the crystal's structure and ground state.", "The crystal's relaxation began in space group C2 with 9 atoms in the primitive cell, and ended within 0.03 Å of the higher symmetry of space group P312."]}, "run_times": {"this_property": ["r²SCAN single point with band energies, 3 runs (9 atoms, 840 k-points, spin-polarised): from 46 s (bands at 320 k-points) to 54 s (bands at 530 k-points) on 16 vCPUs (Intel Xeon), summing to 2.5 min.", "BoltzTraP2, band interpolation and Boltzmann transport, 2 runs (9 atoms, 2 bands): 3 s (179 irreducible k-points) and 3 s (530 irreducible k-points) on 4 vCPUs (Intel Xeon).", "Together these used 41 vCPU-minutes."]}}